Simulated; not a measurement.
{"series": "on α-cristobalite SiO₂(101) with 4.9 single silanols per nm²: first a precursor of Si binds at O–H and loses NMe₂ as HNMe₂; and in this step H₂O₂ puts one oxygen into the grafted atom's bond to Me", "what_changes": "the rest of the precursor", "about": "These values are gathered from the members' own records, and the series may have further members that aren't given here. A pair of members is compared in the methods that have both. The methods disagree on it if two put it in opposite orders, each by more than any stated margin, and it's otherwise too close to tell if one is within that margin. Signs are counted likewise. A percentage is null where the mean size is within the margin. Agreement between methods doesn't show that they're right.", "quantities": [{"quantity": "the barrier from the lowest earlier minimum on the surface to the saddle, in eV", "methods_and_checks": ["Plane-wave PAW DFT on slabs in the DFT code, with no zero-point terms. A learned potential proposed the structures, r²SCAN+rVV10 converged them, and any other method is a single point on those. This sort of step hasn't been checked against measurements. Where 17 of our saddles' energies from the gas were set against experiments, mostly for small molecules on silicon and metals, r²SCAN+rVV10 was off by 0.38 eV on average (70% of their mean size), and too low in 16. On the same structures the error was 0.30 eV (55%) in rev-vdW-DF2, 0.28 eV (51%) in RPBE. RPBE has no dispersion term, so can put a state that dispersion binds, as it does a large adsorbed molecule, far too high. The methods' agreement is therefore also counted without it. A value “on a cluster” is a hybrid's on the slab, corrected to the named method on a cluster that is cut from it, and so isn't independent of that hybrid's."], "members": [{"member": "SiMe₂(NMe₂)₂", "note": "Its own record lists a doubt.", "r²SCAN+rVV10": 1.88, "HSE06-D3(BJ)": 2.39, "rev-vdW-DF2": 1.7, "RPBE": 1.76, "ωB97M-V": 2.64}, {"member": "SiMe₃(NMe₂)", "r²SCAN+rVV10": 1.28, "HSE06-D3(BJ)": 1.85, "rev-vdW-DF2": 1.13, "RPBE": 1.48, "ωB97M-V": 2.06}], "agreement": {"margin": 0.03, "all methods but RPBE": {"on_each_member's_sign": {"agree": 2, "disagree": 0}, "on_each_pair's_order": {"agree": 1, "disagree": 0}}, "all methods": {"on_each_member's_sign": {"agree": 2, "disagree": 0}, "on_each_pair's_order": {"agree": 1, "disagree": 0}}, "HSE06-D3(BJ) against r²SCAN+rVV10": {"on_each_member's_sign": {"agree": 2, "disagree": 0}, "on_each_pair's_order": {"agree": 1, "disagree": 0}, "mean_difference": 0.54, "mean_absolute_difference_as_percent_of_the_mean_size": 34.2, "mean_absolute_difference_in_changes_between_members_as_percent_of_their_mean_size": 10.0}, "rev-vdW-DF2 against r²SCAN+rVV10": {"on_each_member's_sign": {"agree": 2, "disagree": 0}, "on_each_pair's_order": {"agree": 1, "disagree": 0}, "mean_difference": -0.165, "mean_absolute_difference_as_percent_of_the_mean_size": 10.4, "mean_absolute_difference_in_changes_between_members_as_percent_of_their_mean_size": 5.0}, "ωB97M-V against r²SCAN+rVV10": {"on_each_member's_sign": {"agree": 2, "disagree": 0}, "on_each_pair's_order": {"agree": 1, "disagree": 0}, "mean_difference": 0.77, "mean_absolute_difference_as_percent_of_the_mean_size": 48.7, "mean_absolute_difference_in_changes_between_members_as_percent_of_their_mean_size": 3.3}, "RPBE against r²SCAN+rVV10": {"on_each_member's_sign": {"agree": 2, "disagree": 0}, "on_each_pair's_order": {"agree": 1, "disagree": 0}, "mean_difference": 0.04, "mean_absolute_difference_as_percent_of_the_mean_size": 10.1, "mean_absolute_difference_in_changes_between_members_as_percent_of_their_mean_size": 53.3}}}, {"quantity": "the largest rise on the whole way from the reactants to the products, any desorption included, in eV", "methods_and_checks": ["Plane-wave PAW DFT on slabs in the DFT code, with no zero-point terms. A learned potential proposed the structures, r²SCAN+rVV10 converged them, and any other method is a single point on those. This sort of step hasn't been checked against measurements. Where 17 of our saddles' energies from the gas were set against experiments, mostly for small molecules on silicon and metals, r²SCAN+rVV10 was off by 0.38 eV on average (70% of their mean size), and too low in 16. On the same structures the error was 0.30 eV (55%) in rev-vdW-DF2, 0.28 eV (51%) in RPBE. RPBE has no dispersion term, so can put a state that dispersion binds, as it does a large adsorbed molecule, far too high. The methods' agreement is therefore also counted without it. A value “on a cluster” is a hybrid's on the slab, corrected to the named method on a cluster that is cut from it, and so isn't independent of that hybrid's."], "members": [{"member": "SiMe₂(NMe₂)₂", "note": "Its own record lists a doubt.", "r²SCAN+rVV10": 1.88, "HSE06-D3(BJ)": 2.39, "rev-vdW-DF2": 1.7, "RPBE": 1.76, "ωB97M-V": 2.64}, {"member": "SiMe₃(NMe₂)", "r²SCAN+rVV10": 1.28, "HSE06-D3(BJ)": 1.85, "rev-vdW-DF2": 1.13, "RPBE": 1.48, "ωB97M-V": 2.06}], "agreement": {"margin": 0.03, "all methods but RPBE": {"on_each_member's_sign": {"agree": 2, "disagree": 0}, "on_each_pair's_order": {"agree": 1, "disagree": 0}}, "all methods": {"on_each_member's_sign": {"agree": 2, "disagree": 0}, "on_each_pair's_order": {"agree": 1, "disagree": 0}}, "HSE06-D3(BJ) against r²SCAN+rVV10": {"on_each_member's_sign": {"agree": 2, "disagree": 0}, "on_each_pair's_order": {"agree": 1, "disagree": 0}, "mean_difference": 0.54, "mean_absolute_difference_as_percent_of_the_mean_size": 34.2, "mean_absolute_difference_in_changes_between_members_as_percent_of_their_mean_size": 10.0}, "rev-vdW-DF2 against r²SCAN+rVV10": {"on_each_member's_sign": {"agree": 2, "disagree": 0}, "on_each_pair's_order": {"agree": 1, "disagree": 0}, "mean_difference": -0.165, "mean_absolute_difference_as_percent_of_the_mean_size": 10.4, "mean_absolute_difference_in_changes_between_members_as_percent_of_their_mean_size": 5.0}, "ωB97M-V against r²SCAN+rVV10": {"on_each_member's_sign": {"agree": 2, "disagree": 0}, "on_each_pair's_order": {"agree": 1, "disagree": 0}, "mean_difference": 0.77, "mean_absolute_difference_as_percent_of_the_mean_size": 48.7, "mean_absolute_difference_in_changes_between_members_as_percent_of_their_mean_size": 3.3}, "RPBE against r²SCAN+rVV10": {"on_each_member's_sign": {"agree": 2, "disagree": 0}, "on_each_pair's_order": {"agree": 1, "disagree": 0}, "mean_difference": 0.04, "mean_absolute_difference_as_percent_of_the_mean_size": 10.1, "mean_absolute_difference_in_changes_between_members_as_percent_of_their_mean_size": 53.3}}}, {"quantity": "the saddle's energy from the gas, in eV", "methods_and_checks": ["Plane-wave PAW DFT on slabs in the DFT code, with no zero-point terms. A learned potential proposed the structures, r²SCAN+rVV10 converged them, and any other method is a single point on those. This sort of step hasn't been checked against measurements. Where 17 of our saddles' energies from the gas were set against experiments, mostly for small molecules on silicon and metals, r²SCAN+rVV10 was off by 0.38 eV on average (70% of their mean size), and too low in 16. On the same structures the error was 0.30 eV (55%) in rev-vdW-DF2, 0.28 eV (51%) in RPBE. RPBE has no dispersion term, so can put a state that dispersion binds, as it does a large adsorbed molecule, far too high. The methods' agreement is therefore also counted without it. A value “on a cluster” is a hybrid's on the slab, corrected to the named method on a cluster that is cut from it, and so isn't independent of that hybrid's."], "members": [{"member": "SiMe₂(NMe₂)₂", "note": "Its own record lists a doubt.", "r²SCAN+rVV10": 1.18, "HSE06-D3(BJ)": 1.73, "rev-vdW-DF2": 1.07, "RPBE": 1.58, "ωB97M-V": 1.98}, {"member": "SiMe₃(NMe₂)", "r²SCAN+rVV10": 0.53, "HSE06-D3(BJ)": 1.14, "rev-vdW-DF2": 0.44, "RPBE": 1.18, "ωB97M-V": 1.39}], "agreement": {"margin": 0.03, "all methods but RPBE": {"on_each_member's_sign": {"agree": 2, "disagree": 0}, "on_each_pair's_order": {"agree": 1, "disagree": 0}}, "all methods": {"on_each_member's_sign": {"agree": 2, "disagree": 0}, "on_each_pair's_order": {"agree": 1, "disagree": 0}}, "HSE06-D3(BJ) against r²SCAN+rVV10": {"on_each_member's_sign": {"agree": 2, "disagree": 0}, "on_each_pair's_order": {"agree": 1, "disagree": 0}, "mean_difference": 0.58, "mean_absolute_difference_as_percent_of_the_mean_size": 67.8, "mean_absolute_difference_in_changes_between_members_as_percent_of_their_mean_size": 9.2}, "rev-vdW-DF2 against r²SCAN+rVV10": {"on_each_member's_sign": {"agree": 2, "disagree": 0}, "on_each_pair's_order": {"agree": 1, "disagree": 0}, "mean_difference": -0.1, "mean_absolute_difference_as_percent_of_the_mean_size": 11.7, "mean_absolute_difference_in_changes_between_members_as_percent_of_their_mean_size": 3.1}, "ωB97M-V against r²SCAN+rVV10": {"on_each_member's_sign": {"agree": 2, "disagree": 0}, "on_each_pair's_order": {"agree": 1, "disagree": 0}, "mean_difference": 0.83, "mean_absolute_difference_as_percent_of_the_mean_size": 97.1, "mean_absolute_difference_in_changes_between_members_as_percent_of_their_mean_size": 9.2}, "RPBE against r²SCAN+rVV10": {"on_each_member's_sign": {"agree": 2, "disagree": 0}, "on_each_pair's_order": {"agree": 1, "disagree": 0}, "mean_difference": 0.525, "mean_absolute_difference_as_percent_of_the_mean_size": 61.4, "mean_absolute_difference_in_changes_between_members_as_percent_of_their_mean_size": 38.5}}}, {"quantity": "the adsorption energy, in eV", "methods_and_checks": ["Plane-wave PAW DFT on slabs in the DFT code, with no zero-point terms. A learned potential proposed the structures, r²SCAN+rVV10 converged them, and any other method is a single point on those. This sort of step hasn't been checked against measurements. Where 17 of our saddles' energies from the gas were set against experiments, mostly for small molecules on silicon and metals, r²SCAN+rVV10 was off by 0.38 eV on average (70% of their mean size), and too low in 16. On the same structures the error was 0.30 eV (55%) in rev-vdW-DF2, 0.28 eV (51%) in RPBE. RPBE has no dispersion term, so can put a state that dispersion binds, as it does a large adsorbed molecule, far too high. The methods' agreement is therefore also counted without it. A value “on a cluster” is a hybrid's on the slab, corrected to the named method on a cluster that is cut from it, and so isn't independent of that hybrid's."], "members": [{"member": "SiMe₂(NMe₂)₂", "note": "Its own record lists a doubt.", "r²SCAN+rVV10": -0.7, "CCSD(T) on a cluster": -0.65, "HSE06-D3(BJ)": -0.66, "rev-vdW-DF2": -0.63, "RPBE": -0.18, "ωB97M-V": -0.66}, {"member": "SiMe₃(NMe₂)", "r²SCAN+rVV10": -0.74, "CCSD(T) on a cluster": -0.67, "HSE06-D3(BJ)": -0.71, "rev-vdW-DF2": -0.7, "RPBE": -0.3, "ωB97M-V": -0.67}], "agreement": {"margin": 0.03, "all methods but CCSD(T) on a cluster and RPBE": {"on_each_member's_sign": {"agree": 2, "disagree": 0}, "on_each_pair's_order": {"agree": 0, "disagree": 0, "too_close_to_tell": 1}}, "all methods": {"on_each_member's_sign": {"agree": 2, "disagree": 0}, "on_each_pair's_order": {"agree": 0, "disagree": 0, "too_close_to_tell": 1}}, "HSE06-D3(BJ) against r²SCAN+rVV10": {"on_each_member's_sign": {"agree": 2, "disagree": 0}, "on_each_pair's_order": {"agree": 1, "disagree": 0}, "mean_difference": 0.035, "mean_absolute_difference_as_percent_of_the_mean_size": 4.9, "mean_absolute_difference_in_changes_between_members_as_percent_of_their_mean_size": 25.0}, "rev-vdW-DF2 against r²SCAN+rVV10": {"on_each_member's_sign": {"agree": 2, "disagree": 0}, "on_each_pair's_order": {"agree": 1, "disagree": 0}, "mean_difference": 0.055, "mean_absolute_difference_as_percent_of_the_mean_size": 7.6, "mean_absolute_difference_in_changes_between_members_as_percent_of_their_mean_size": 75.0}, "ωB97M-V against r²SCAN+rVV10": {"on_each_member's_sign": {"agree": 2, "disagree": 0}, "on_each_pair's_order": {"agree": 0, "disagree": 0, "too_close_to_tell": 1}, "mean_difference": 0.055, "mean_absolute_difference_as_percent_of_the_mean_size": 7.6, "mean_absolute_difference_in_changes_between_members_as_percent_of_their_mean_size": 75.0}, "CCSD(T) on a cluster against r²SCAN+rVV10": {"on_each_member's_sign": {"agree": 2, "disagree": 0}, "on_each_pair's_order": {"agree": 0, "disagree": 0, "too_close_to_tell": 1}, "mean_difference": 0.06, "mean_absolute_difference_as_percent_of_the_mean_size": 8.3, "mean_absolute_difference_in_changes_between_members_as_percent_of_their_mean_size": 50.0}, "RPBE against r²SCAN+rVV10": {"on_each_member's_sign": {"agree": 2, "disagree": 0}, "on_each_pair's_order": {"agree": 1, "disagree": 0}, "mean_difference": 0.48, "mean_absolute_difference_as_percent_of_the_mean_size": 66.7, "mean_absolute_difference_in_changes_between_members_as_percent_of_their_mean_size": 200.0}}}, {"quantity": "the reaction energy, in eV", "methods_and_checks": ["Plane-wave PAW DFT on slabs in the DFT code, with no zero-point terms. A learned potential proposed the structures, r²SCAN+rVV10 converged them, and any other method is a single point on those. This sort of step hasn't been checked against measurements. Where 17 of our saddles' energies from the gas were set against experiments, mostly for small molecules on silicon and metals, r²SCAN+rVV10 was off by 0.38 eV on average (70% of their mean size), and too low in 16. On the same structures the error was 0.30 eV (55%) in rev-vdW-DF2, 0.28 eV (51%) in RPBE. RPBE has no dispersion term, so can put a state that dispersion binds, as it does a large adsorbed molecule, far too high. The methods' agreement is therefore also counted without it. A value “on a cluster” is a hybrid's on the slab, corrected to the named method on a cluster that is cut from it, and so isn't independent of that hybrid's."], "members": [{"member": "SiMe₂(NMe₂)₂", "note": "Its own record lists a doubt.", "r²SCAN+rVV10": -3.77, "HSE06-D3(BJ)": -3.75, "rev-vdW-DF2": -3.58, "RPBE": -3.31, "ωB97M-V": -3.84}, {"member": "SiMe₃(NMe₂)", "r²SCAN+rVV10": -3.82, "HSE06-D3(BJ)": -3.78, "rev-vdW-DF2": -3.67, "RPBE": -3.37, "ωB97M-V": -3.85}], "agreement": {"margin": 0.03, "all methods but RPBE": {"on_each_member's_sign": {"agree": 2, "disagree": 0}, "on_each_pair's_order": {"agree": 0, "disagree": 0, "too_close_to_tell": 1}}, "all methods": {"on_each_member's_sign": {"agree": 2, "disagree": 0}, "on_each_pair's_order": {"agree": 0, "disagree": 0, "too_close_to_tell": 1}}, "HSE06-D3(BJ) against r²SCAN+rVV10": {"on_each_member's_sign": {"agree": 2, "disagree": 0}, "on_each_pair's_order": {"agree": 0, "disagree": 0, "too_close_to_tell": 1}, "mean_difference": 0.03, "mean_absolute_difference_as_percent_of_the_mean_size": 0.8, "mean_absolute_difference_in_changes_between_members_as_percent_of_their_mean_size": 40.0}, "rev-vdW-DF2 against r²SCAN+rVV10": {"on_each_member's_sign": {"agree": 2, "disagree": 0}, "on_each_pair's_order": {"agree": 1, "disagree": 0}, "mean_difference": 0.17, "mean_absolute_difference_as_percent_of_the_mean_size": 4.5, "mean_absolute_difference_in_changes_between_members_as_percent_of_their_mean_size": 80.0}, "ωB97M-V against r²SCAN+rVV10": {"on_each_member's_sign": {"agree": 2, "disagree": 0}, "on_each_pair's_order": {"agree": 0, "disagree": 0, "too_close_to_tell": 1}, "mean_difference": -0.05, "mean_absolute_difference_as_percent_of_the_mean_size": 1.3, "mean_absolute_difference_in_changes_between_members_as_percent_of_their_mean_size": 80.0}, "RPBE against r²SCAN+rVV10": {"on_each_member's_sign": {"agree": 2, "disagree": 0}, "on_each_pair's_order": {"agree": 1, "disagree": 0}, "mean_difference": 0.455, "mean_absolute_difference_as_percent_of_the_mean_size": 12.0, "mean_absolute_difference_in_changes_between_members_as_percent_of_their_mean_size": 20.0}}}]}